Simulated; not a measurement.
{"what": "the O 1s and Ge 2p XPS lines at a defect", "defect": "interstitial H", "place": "1.7 Å into the amorphous GeO₂ from interface 1, Ge(001) under GeO₂", "stack": "GeO₂ on Ge(001)", "series": ["XPS lines: interstitial H in a stack of GeO₂ on Ge(001), by its depth at interface 1, Ge(001) under GeO₂"], "model": "The clean cell has 193 atoms and is 11.4 × 11.4 Å in the plane. It repeats 18 Å of Ge and 11 Å of amorphous GeO₂, with no vacuum. In the plane the Ge has r²SCAN's lattice constant (a = 5.677 Å). The film is one small, fully bonded network of about 3.6 g/cm³, which stands in for the glass. The channel's atoms with one, two and three bonds to O number 4, 4 and 0 at interface 1, and 1, 4 and 3 at interface 2. The cell is one of 48 networks that were annealed by switching bonds under a model of springs, with six H atoms on chosen sorts of site. The learned potential PET-MAD relaxed the lowest, and r²SCAN chose among eight for a low energy, a clean gap, a small field in the channel and a usual density. The cell was aged until 47 anneals and pushes with PET-MAD proposed nothing that r²SCAN put 0.01 eV lower. r²SCAN then relaxed its atoms and its period. A real interface has many local structures, and this is only one.", "method": "XPS binding energies by ΔSCF in VASP 6.6.1, with plane waves to 420 eV and PAW potentials, in the screened hybrid HSE06, the meta-GGA r²SCAN and the GGA PBEsol, each self-consistent. A binding energy is the total energy with one core electron taken from one atom, less the ground state's, with the atoms held. The valence electrons relax about the hole. The hole is spherical and has no spin, and the other core electrons are frozen, so there are no multiplets, spin–orbit splittings, satellites or widths. The structures were relaxed beforehand in our DFT code's HSE06. The runs have the one k-point (¼, ¼, ¼). The electron leaves the cell, and the hole's periodic images are removed by this study's own solution of Komsa and Pasquarello's model, with the layers' calculated optical permittivities. That leaves a lone hole at its nearest interface, with the thick layer on each side going on for ever, and with any layer of under 8.5 Å between them as it is. No layer has free carriers. The defect has the lowest form that a search found near its site, from starts that were built by rule or proposed by learned potentials. It's named as it was built, and its bonds show what it became. Only a few of the added and near atoms have a hole. Most near ones were picked for a bond to an added atom or for the largest change of their potential in our DFT code, so they aren't typical. Each charge has the spin that a search for lower electronic states found in our DFT code, and keeps it with the hole. Of the charges that stayed at the defect, those given are up to three that HSE06 has lowest as the Fermi level crosses the gap of Ge, with the one at its top, and the neutral one of a bare O vacancy. None under −4 was tried, and those over +4 only for some impurities and added protons. The defect's own images are removed by that model too, with static permittivities, and its cell is lined up with the clean stack at the far atoms. The PAW files are Ge_d_GW, H and O. VASP's warning from BRMIX comes once, as a charged cell's run starts from neutral atoms' densities, and is harmless there. Where mixing didn't settle, a run went on by direct minimisation, and any error from FEXCP is that first try's.", "known_errors": "Against measurements, this study's HSE06 values (r²SCAN's at metals) were off on average by 0.32 eV (28.4%) in 55 shifts of atoms at interfaces or defects (with the right sign in 50 of the 51 of 0.3 eV or more), 0.33 eV (12.1%) in 16 shifts between layers (with the right sign in 16 of the 16 of 0.3 eV or more) and 0.42 eV (42% of a typical shift of 1 eV) in 38 lines counted from another element's or from a metal's Fermi level. Our marks are 25% with nine right signs in ten for each of the first two groups, and 0.5 eV for the third. By those, the first misses. Without GeO₂'s values, whose miss led us to change Ge's PAW file, the first group was 0.29 eV (26.6%) off, and the first misses. 49 more measured values have no calculated one. A measured peak's assignment to a bonding is itself often inferred, and some were measured on another shell, as Ga's and Ge's 3d. Of the shifts in the first two groups, O's 12 were 0.50 eV (32.1%) off; Ge's 5 were 0.70 eV (39%) off, too small. As a test of the frozen core, HSE06's shifts between gas molecules were set against all-electron ΔSCF in PySCF: O 1s was, on average over 15 shifts, 0.02 eV (1%) off; Ge 2p was, on average over 4 shifts, 0.04 eV (1%) too large. In r²SCAN, a cell of twice the area moved six shifts in three clean stacks by up to 0.04 eV (4% of a shift of 1 eV), and a 4 × 4 mesh of k-points by up to 0.01. A shift between two layers includes this model's interface dipole. Its error can only be judged from the band offsets, which have the functional's own error too. In our DFT code's HSE06 its barrier for holes from Ge into amorphous GeO₂, as a mean over its interfaces, is 0.64 eV (16%) under the median of 3 laboratories' measurements, which span 0.9 eV. Over this study's defects the size checks average 0.02, 0.03 and 0.07 eV at charges 0, ±1 and ±2 (about 9, 3 and 6% of the initial-state changes), though far-reaching forms have none. At ±3 and ±4, where few have one, the correction for the defect's images averages 0.4 eV (25%). No higher charge has one, so those are the least sure. ", "notes": ["With the defect in charge −1, the stack's own bond Ge93–H98 has broken.", "A hole and its periodic images can pull an empty level under the filled ones, and the lowest state then has electrons in that level, which sudden photoemission need not put there. Where that happened or was likely, or the run didn't settle, the value is instead that of the state which direct minimisation reaches from the ground state's orbitals, with no empty bands, of which VASP warns. That is so in HSE06 and r²SCAN for Ge125 in the clean stack, and in PBEsol for Ge124 in the clean stack and O166 in the clean stack.", "No value is given where the hole pulls an empty level under the filled ones, and draws electrons into it, which sudden photoemission need not do. That is so in PBEsol for Ge125 in the clean stack and Ge118 in charge +1."], "conventions": "A shift is positive where the binding energy is higher, and counts from a layer's mean line in the clean stack: O 1s from that of the amorphous GeO₂ and Ge 2p from that of the Ge. A mean line is that of the layer's regular inner atoms, with their mean initial state and the mean screening of up to three of them. A shift's initial-state part is that of the core's Kohn–Sham level in the ground state, and its final-state part is the rest, which comes from how the hole is screened. Each binding energy is calculated as a difference from the same line in a gas, and put on an absolute scale by the measured O 1s at 539.9 eV in H₂O (as given in Huang, J. Chem. Theory Comput., 20, 7990, 2024). A shift uses no measured value. The valence edge of Ge is its bulk's, at the layer's middle in the clean stack, in each functional's own bands, and a crystal's includes spin–orbit coupling. Its distance from this cell's last filled level is our DFT code's, with r²SCAN's for PBEsol. A measurement from the Fermi level is higher by that level's height over the edge. An IAO charge is an atom's charge in our DFT code's intrinsic atomic orbitals, in HSE06, without the hole. Atoms keep their numbers in the clean stack. A depth counts from the plane that divides two layers, which an interface's own atoms can lie on either side of. Both interfaces are Ge(001) under GeO₂. Added atoms follow the last. A change is an atom's binding energy with the defect, less its own in the clean stack. Places in Å count from the defect's centre, with z across the layers. A size check is what a cell of twice the area, relaxed again, would add to a line's initial-state part, going by the potential at that atom in our DFT code's HSE06. The values don't include it.", "mean_lines_of_the_clean_stack": [{"line": "Ge 2p", "layer": "Ge", "inner_atoms": 65, "of_which_a_hole_counts_in_the_mean": 1, "shift_eV": "the zero", "Ge 2p binding energy from the valence edge of Ge, less that of gaseous GeH₄ from the vacuum, eV": {"HSE06": -7.53, "r²SCAN": -7.45, "PBEsol": -7.22}, "standard_deviation_of_their_initial_state_shifts_in_PBEsol_eV": 0.04, "slope_of_the_layer's_initial_state_shifts_along_z_in_PBEsol_eV_per_nm": -0.03, "part of the line that is screening by the other layers, in the continuum model, eV": 0.02}, {"line": "Ge 2p", "layer": "amorphous GeO₂", "inner_atoms": 11, "of_which_a_hole_counts_in_the_mean": 3, "shift_eV": {"HSE06": 2.38, "r²SCAN": 2.33, "PBEsol": 2.14}, "Ge 2p binding energy from the valence edge of Ge, less that of gaseous GeH₄ from the vacuum, eV": {"HSE06": -5.15, "r²SCAN": -5.12, "PBEsol": -5.09}, "standard_deviation_of_their_initial_state_shifts_in_PBEsol_eV": 0.16, "slope_of_the_layer's_initial_state_shifts_along_z_in_PBEsol_eV_per_nm": -0.06, "part of the line that is screening by the other layers, in the continuum model, eV": -0.22}, {"line": "O 1s", "layer": "amorphous GeO₂", "inner_atoms": 24, "of_which_a_hole_counts_in_the_mean": 3, "shift_eV": "the zero", "O 1s binding energy from the valence edge of Ge, eV": {"HSE06": 531.34, "r²SCAN": 531.52, "PBEsol": 531.73}, "standard_deviation_of_their_initial_state_shifts_in_PBEsol_eV": 0.15, "slope_of_the_layer's_initial_state_shifts_along_z_in_PBEsol_eV_per_nm": -0.06, "part of the line that is screening by the other layers, in the continuum model, eV": -0.24}], "the_same_atoms_in_the_clean_stack": [{"atom": "O134", "place": "1.5 Å into the amorphous GeO₂ from interface 1", "bonds_angstrom": {"Ge118": 1.729, "Ge97": 1.767}, "bond_angles_degrees": [134], "iao_charge": -0.83, "O 1s shift, eV": {"HSE06": -0.72, "r²SCAN": -0.7, "PBEsol": -0.65}, "parts_of_PBEsol's_shift_eV": {"final_state": -0.52}}, {"atom": "Ge118", "place": "3.2 Å into the amorphous GeO₂ from interface 1", "bonds_angstrom": {"O134": 1.729, "O172": 1.734, "O135": 1.735, "O139": 1.742}, "iao_charge": 1.67, "Ge 2p shift, eV": {"HSE06": 2.06, "r²SCAN": 2.02, "PBEsol": 1.83}, "parts_of_PBEsol's_shift_eV": {"initial_state": 0.07, "final_state": 1.76}}], "with_the_defect": [{"net_spin_moment_mu_B": 0, "Fermi levels at which our DFT code's HSE06 has it lowest of the charges that stayed at the defect, in eV over the valence edge of Ge where that layer comes nearest, in a gap of 0.67 eV": [0.0], "place": "1.7 Å into the amorphous GeO₂ from interface 1", "new_bonds_angstrom": {"O134–H194": 1.0}, "atoms_with_a_hole": [{"atom": "O134", "which": "bonded to the added H", "place": "1.7 Å into the amorphous GeO₂ from interface 1", "bonds_angstrom": {"H194": 1.002, "Ge118": 1.854, "Ge97": 1.932}, "bond_angles_degrees": [105, 109, 134], "iao_charge": -0.72, "O 1s shift, eV": {"HSE06": 2.0, "r²SCAN": 1.95, "PBEsol": 1.78}, "parts_of_PBEsol's_shift_eV": {"initial_state": 1.99, "final_state": -0.21}, "change_eV": {"HSE06": 2.73, "r²SCAN": 2.65, "PBEsol": 2.43}, "parts_of_PBEsol's_change_eV": {"initial_state": 2.13, "final_state": 0.3}, "size_check_eV": 0.02}, {"atom": "Ge118", "which": "2.3 Å from the defect's centre", "place": "3.3 Å into the amorphous GeO₂ from interface 1", "bonds_angstrom": {"O135": 1.714, "O172": 1.715, "O139": 1.721, "O134": 1.854}, "iao_charge": 1.67, "Ge 2p shift, eV": {"HSE06": 3.21, "r²SCAN": 2.93}, "change_eV": {"HSE06": 1.15, "r²SCAN": 0.91}, "size_check_eV": 0.02}], "near_atoms_angstrom": {"H194": [0.0, 0.0, 0.0], "O134": [0.94, 0.36, -0.05], "O141": [-1.52, -0.66, 0.19], "Ge118": [1.22, 1.17, 1.59], "Ge97": [2.0, -0.8, -1.17], "O172": [0.77, 2.56], "O135": [0.14, 2.5, 1.58], "Ge126": [-1.71, -2.42, 0.31], "Ge131": [-2.96, 0.43], "Ge92": [0.23, -2.09, -2.29], "O145": [-0.56, -2.98, -0.9], "O183": [2.82, -1.71, 0.1], "O188": [-2.49, 1.61, 1.51], "O158": [-0.04, 3.29, -1.09], "O192": [-3.21, 1.06, -1.13], "O139": [2.88, 1.63, 1.69], "O147": [-1.46, -2.78, 1.99]}, "PBEsol's initial-state changes of the near atoms' lines, with no hole, eV": {"O134 1s": 2.13, "O141 1s": 0.86, "Ge118 2p": 1.07, "Ge97 2p": 0.79, "O172 1s": 0.64, "Ge126 2p": 0.5, "Ge131 2p": 0.5, "Ge92 2p": 0.36, "O145 1s": 0.38, "O183 1s": 0.5, "O158 1s": 0.36, "O139 1s": 0.89}}, {"net_spin_moment_mu_B": 0, "place": "3.9 Å into the amorphous GeO₂ from interface 1", "new_bonds_angstrom": {"H98–H194": 0.74}, "broken_bonds_angstrom": {"Ge93–H98": 5.07}, "atoms_with_a_hole": [{"atom": "O134", "which": "4.2 Å from the defect's centre", "place": "1.5 Å into the amorphous GeO₂ from interface 1", "bonds_angstrom": {"Ge118": 1.718, "Ge97": 1.787}, "bond_angles_degrees": [136], "iao_charge": -0.84, "O 1s shift, eV": {"HSE06": -1.09, "r²SCAN": -1.05, "PBEsol": -0.95}, "parts_of_PBEsol's_shift_eV": {"initial_state": -0.4, "final_state": -0.55}, "parts_of_PBEsol's_change_eV": {"initial_state": -0.26, "final_state": -0.03}}, {"atom": "Ge118", "which": "3.7 Å from the defect's centre", "place": "3.1 Å into the amorphous GeO₂ from interface 1", "bonds_angstrom": {"O134": 1.718, "O135": 1.739, "O172": 1.74, "O139": 1.743}, "iao_charge": 1.66, "Ge 2p shift, eV": {"HSE06": 1.88, "r²SCAN": 1.85, "PBEsol": 1.7}, "parts_of_PBEsol's_shift_eV": {"initial_state": -0.04, "final_state": 1.74}, "parts_of_PBEsol's_change_eV": {"initial_state": -0.11, "final_state": -0.02}}], "near_atoms_angstrom": {"H194": [0.0, 0.0, 0.0], "H98": [0.69, 0.23, 0.14], "O186": [-1.59, -1.78, 0.84], "O139": [-1.69, 1.95, -0.42], "O146": [2.54, -0.38, -1.27], "O142": [0.71, 0.24, 2.94], "O183": [-1.69, -1.44, -2.18], "O185": [0.76, -2.75, -1.35], "Ge112": [-0.68, 3.13], "Ge124": [-2.82, -0.66, 1.44], "O133": [0.79, 3.1, -0.6], "Ge108": [-0.66, 1.32, 2.91], "O151": [-2.17, 0.64, 2.41], "O157": [-0.28, 2.74, 1.99], "O152": [2.85, 1.16, 1.51], "Ge122": [2.01, -1.83, -2.11], "Ge118": [-3.29, 1.42, -0.87], "O134": [-3.29, 0.86, -2.49]}, "PBEsol's initial-state changes of the near atoms' lines, with no hole, eV": {"O186 1s": -0.02, "O139 1s": -0.14, "O146 1s": -0.14, "O142 1s": -0.07, "O183 1s": -0.3, "O185 1s": -0.14, "Ge112 2p": -0.06, "Ge124 2p": -0.03, "O133 1s": -0.07, "Ge108 2p": -0.06, "O151 1s": -0.08, "O157 1s": -0.06, "O152 1s": 0.0, "Ge122 2p": -0.12, "Ge118 2p": -0.11}}], "agreement_of_the_functionals_on_the_changes": {"margin": 0.1, "all methods": {"on_each_atom's_sign": {"agree": 4, "disagree": 0}, "on_each_pair's_order": {"agree": 6, "disagree": 0}}, "r²SCAN against HSE06": {"on_each_atom's_sign": {"agree": 4, "disagree": 0}, "on_each_pair's_order": {"agree": 6, "disagree": 0}, "mean_difference": -0.0725, "mean_absolute_difference_as_percent_of_the_mean_size": 7.9, "mean_absolute_difference_in_changes_between_atoms_as_percent_of_their_mean_size": 8.2}, "PBEsol against HSE06": {"on_each_atom's_sign": {"agree": 3, "disagree": 0}, "on_each_pair's_order": {"agree": 3, "disagree": 0}, "mean_difference": -0.0567, "mean_absolute_difference_as_percent_of_the_mean_size": 13.1, "mean_absolute_difference_in_changes_between_atoms_as_percent_of_their_mean_size": 12.3}}, "median minutes for one hole on 32 CPUs, with each functional starting from the last one's orbitals": {"PBEsol": 7.8, "r²SCAN": 10.5, "HSE06": 63.5}, "run_times": ["single points of the ground state in VASP, in PBEsol, then r²SCAN, then HSE06, 3 runs (193 to 194 atoms): 6,037 to 6,441 s each on 32 vCPUs (AMD EPYC).", "single points with a core hole in VASP, in PBEsol, then r²SCAN, then HSE06, 13 runs (193 to 194 atoms): 3,436 to 19,117 s each on 32 vCPUs (AMD EPYC, Intel Xeon).", "single points in VASP, with no result as it passed its time limit: 43,204 s on 32 vCPUs (AMD EPYC).", "single points with a core hole and no empty bands in VASP, from PBEsol's ground state, in PBEsol, then r²SCAN, then HSE06, 2 runs (193 atoms): 17,667 to 20,409 s each on 32 vCPUs (AMD EPYC).", "single points with a core hole and no empty bands in VASP, from PBEsol's ground state, in PBEsol, 3 runs (193 to 194 atoms): 688 to 942 s each on 32 vCPUs (AMD EPYC)."]}